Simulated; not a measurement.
{"formula": "FrCo3O6", "space_group": "C2/m", "property": "altermagnetism and spin splitting", "method": {"name": "r²SCAN+U (U = 2.3 eV on Co)", "program": "dft", "known_error": "Its classing of a given order agreed with a second analysis for all 137 antiferromagnets in our tests, so it is as sure as the calculated order and structure."}, "notes": ["These values belong to the calculated collinear order, which may well not be the real one, and another order would have others.", "The values leave out spin–orbit coupling.", "The remaining notes are on the crystal's structure and ground state.", "Nearly all the compounds of Fr from which the hull is built are copies of like elements' compounds, so a missing competing phase is likelier than usual.", "In our tests on oxides, the gap in r²SCAN with a U missed measured ones by 0.5 eV on average, and was about as often too wide as too narrow.", "r²SCAN+U can choose the wrong magnetic order, or give one to a crystal that really has none."], "structure": {"cell": {"a": 4.877, "b": 8.432, "c": 7.429, "beta": 104.34}, "sites": [["Fr", "2a", 0, 0, 0], ["Co", "2d", 0, 0.5, 0.5], ["Co", "4h", 0, 0.1667, 0.5], ["O", "4i", 0.2143, 0, 0.6331], ["O", "8j", 0.2176, 0.3311, 0.6322]], "relaxed_in": "r²SCAN+U (U = 2.3 eV on Co)", "starting_structure": "a guess, made by putting other elements into another crystal's structure, with its cell estimated from like compounds, by learned potentials and a fit to DFT's volumes"}, "values": {"is_altermagnet": false, "largest_spin_moment_within_a_sphere_μB": 1.05}, "ground_state": {"method": "r²SCAN+U", "program": "dft", "energy_above_hull_meV_per_atom": 0, "magnetic_order": "antiferromagnetic"}, "notes_on_the_results": {"notes": ["In the calculated order, spins are opposed in 2/3 of the Co2–Co2 pairs at 2.81 Å. An element's sites are numbered as they come in the structure. The real crystal's pattern can be another.", "It isn't an altermagnet, since a translation takes one spin's atoms to the other's, which makes the two spins' bands the same at every k-point. None of the orders that were searched is one."]}}